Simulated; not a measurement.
{"material": "Hf0.5Zr0.5O2 with Gd on 12.5% of the cation sites, Ce on 6.25% of the cation sites and compensating vacancies on 3.12% of the O sites, stress-free", "series": ["Hf0.5Zr0.5O2 with 4 X on cation sites, 2 Ce on cation sites and 2 anion vacancies, in a cell of 32 formula units, stress-free: the element X changes", "Hf0.5Zr0.5O2 with 4 Gd on cation sites, 2 X on cation sites and 2 anion vacancies, in a cell of 32 formula units, stress-free: the element X changes", "Hf0.5Zr0.5O2 with 2n Gd on cation sites, n Ce on cation sites and n anion vacancies, in a cell of 32 formula units, stress-free: the number n changes", "Fluorite oxides with 4 Gd on cation sites, 2 Ce on cation sites and 2 anion vacancies, in a cell of 32 formula units, stress-free: the host changes"], "method": "Plane-wave PAW DFT in our DFT code, with static nuclei, in a neutral periodic cell of 32 formula units, Hf13Zr13Gd4Ce2O62. Structures were searched with the learned potential PET-MAD, which also proposed the steps, and relaxed on r²SCAN+rVV10's forces at the k-point (¼, ¼, ¼). Values in r²SCAN, PBEsol and LDA are each relaxed again in that functional, on its own lattice, and HSE06's are single points on the r²SCAN+rVV10 structures. Energies, gaps and charges are taken on four k-points that include Γ, after a search for lower electronic states, which also tries spin in the main method, and in the others if the gap is narrow. A gap is between the last filled and the first empty level there, a defect's included. The smooth cutoff is centred at 570 eV, or 510 eV in HSE06. The cell's edges are free and its angles held. The polar phase's long axis is a, its polar and spacer layers alternate along b, and its polar axis is c. Space groups are those of the pure oxides. The starting state was tested for a plateau by relaxing its atoms further, towards 0.001 eV/Å, and then its cell if they moved, and any fall of over 0.5 meV per formula unit was kept. The reversed states and any minimum on a route weren't tested so. The cations are in one fixed quasi-random arrangement. The 4f shell of Gd is held in the core. Coordinations are Hoppe's effective ones, with their weighted bond lengths. The dopants' and vacancies' sites aren't searched again in the reversed state, so it can differ in energy. Uniform reversal is a climbing elastic band on which the rows of anions along c are held in step, as is the ions' net shift along a and b. The atoms are otherwise free. A barrier is its top over the starting state. That top wasn't tested for a second unstable direction, so a lower way may lie beside it. The polarisation is half the charge that a reversal moves along c, by Berry phases. Those phases, and the images' and the reversed state's energies, are at (¼, ¼, ¼). The steepest slope is the field along c at which the band's own path would run downhill throughout. Nothing is relaxed in a field, so it only estimates the intrinsic coercive field. Real films switch by nuclei and moving walls, at lower fields. The free path holds no atoms, and its barrier depends on the cell's size. It was searched with PET-MAD, on which its way between the saddles rests. The other methods have only the saddle that is highest in the main one.", "known_errors": ["The checks against measurements give mean differences, for r²SCAN+rVV10 unless another method is named. Our marks were set beforehand. A value's is in brackets, and changes between compositions or stresses have to be within 50% of their size, with 80% going the right way.", "The polarisation by the tetragonal route, against spontaneous ones inferred from Y-doped HfO2 films: 12% off on 3 values (mark 20%). This met our marks.", "That polarisation, against √3 times the remanent one of (111) HfO2 films with Ce, Y or Zr: 2.1 times as large on 5 values (mark 20%); the changes are 46% off; 2 of 2 go the right way. This missed our marks. A remanent value counts only the part of a film that is polar and switches.", "The steepest slope of a uniform reversal's energy against its polarisation, on the route where it's least, against the coercive fields along c of (111) HfO2 films with Ce, Y or Zr: 7.7 times as large on 5 values (mark 50%). This missed our marks. Films switch by nuclei and moving walls.", "Barriers have no measured values. Other dopants weren't checked, nor the effects of vacancies or strain.", "VASP's r²SCAN+rVV10 differs by 4% on 22 barriers (of 74 meV per formula unit on average).", "In undoped crystals, on 24 barriers (of 106 meV per formula unit on average), the differences from the RPA are 5% for r²SCAN+rVV10, 7% for r²SCAN, 5% for PBEsol, 9% for LDA and 12% for HSE06.", "The free path is searched twice, the second time harder, and the lower sound one is kept. ", "Our DFT code warns that the Berry phases' mesh is coarse, but 2×2×4 k-points changed 15 polarisations by 0.3% at most.", "Another quasi-random arrangement of the dopants changed 48 uniform barriers by 11% on average, and 37 meV per formula unit at most."], "doubts": ["Some of these results are doubtful; see the notes after them."], "starting_state": {"r²SCAN+rVV10": {"a_b_c_A": [5.247, 5.136, 5.152], "volume_per_cation_site_A3": 34.71, "by_element": {"Gd": {"coordination": 7.2, "bond_A": 2.34, "bader_charge_e": 2.22}, "Hf": {"coordination": 6.6, "bond_A": 2.134, "bader_charge_e": 2.72}, "Zr": {"coordination": 6.4, "bond_A": 2.138, "bader_charge_e": 2.68}, "Ce": {"coordination": 7.2, "bond_A": 2.296, "bader_charge_e": 2.41}, "O": {"coordination": 3.3, "bond_A": 2.16, "bader_charge_e": -1.35}}, "mean_anion_shifts_from_fluorite_A": {"tetragonal_along_a": 0.251, "polar_along_c": 0.168, "antipolar_along_c": 0.163}}, "gap_eV": {"r²SCAN+rVV10": 2.38, "HSE06": 3.94}}, "uniform_reversal": {"by the tetragonal structure": {"motion": "The threefold oxygens go back through their fluorite sites, and the same layers end polar.", "no_band_to_a_reversed_state": "In r²SCAN+rVV10 the reversed state distorted past our own limits for counting it as that phase, or changed its variant. It ended 0.34 Å rms from the pure polar phase, with 9 atoms over 0.7 Å from its sites, and 46% of the way to the tetragonal phase.", "barrier_to_the_tetragonal_phase_meV_per_formula_unit": {"r²SCAN+rVV10": 6.3, "HSE06": 8.7}, "r²SCAN+rVV10": {"tetragonal_minimum": "yes", "anions'_mean_travel_against_the_cations_A": 0.174, "effective_charge_of_an_anion_over_that_travel_e": -2.0, "images": {"charge_switched_uC_per_cm2": [0.0, 4.5, 9.7, 15.0, 21.9, 27.2, 31.1], "energy_meV_per_formula_unit": [0.0, 2.1, 5.3, 6.3, 2.7, -4.8, -8.2], "largest_force_left_eV_per_A": 0.08}}, "top": {"r²SCAN+rVV10": {"a_b_c_A": [5.221, 5.136, 5.154], "volume_per_cation_site_A3": 34.55, "by_element": {"Gd": {"coordination": 7.5, "bond_A": 2.347, "bader_charge_e": 2.22}, "Hf": {"coordination": 6.4, "bond_A": 2.127, "bader_charge_e": 2.73}, "Zr": {"coordination": 6.5, "bond_A": 2.149, "bader_charge_e": 2.69}, "Ce": {"coordination": 7.6, "bond_A": 2.3, "bader_charge_e": 2.41}, "O": {"coordination": 3.3, "bond_A": 2.164, "bader_charge_e": -1.35}}, "mean_anion_shifts_from_fluorite_A": {"tetragonal_along_a": 0.208, "polar_along_c": 0.079, "antipolar_along_c": 0.072}}, "gap_eV": {"r²SCAN+rVV10": 2.41, "HSE06": 3.93}}}, "with the layers changing roles": {"motion": "The spacer layers turn polar as the polar ones turn into spacers. Halfway is the Pbcn structure, or the tetragonal one where the antipolar shift vanishes.", "no_band_to_a_reversed_state": "In r²SCAN+rVV10 the reversed state relaxed to a structure nearer to the tetragonal phase. It ended 0.28 Å rms from the pure tetragonal phase, with 1 atom over 0.7 Å from its sites, and 16% of the way to the antipolar phase."}, "across the cation planes": {"motion": "The threefold oxygens go on through a plane of cations, by the Pbcm structure. That moves charge the opposite way to the other two routes.", "barrier_meV_per_formula_unit": {"r²SCAN+rVV10": 132.6, "r²SCAN": 137.7, "HSE06": 154.8}, "polarisation_uC_per_cm2": {"r²SCAN+rVV10": 75.5, "r²SCAN": 75.3}, "reversed_state's_energy_meV_per_formula_unit": {"r²SCAN+rVV10": 59.1, "r²SCAN": 54.4}, "no_field": "In r²SCAN+rVV10 and r²SCAN the band takes another way, or is too irregular for one.", "r²SCAN+rVV10": {"anions'_mean_travel_against_the_cations_A": 0.852, "effective_charge_of_an_anion_over_that_travel_e": -1.98, "images": {"charge_switched_uC_per_cm2": [0.0, 6.5, 12.3, 17.1, 22.1, 28.9, 37.9, 48.5, 60.5, 72.5, 84.2, 95.6, 105.8, 115.5, 120.3, 126.2, 132.8, 140.8, 148.6, 156.4, 154.1, 152.8, 148.3, 145.9, 149.2, 152.0, 151.0], "energy_meV_per_formula_unit": [0.0, 5.9, 22.3, 45.9, 70.1, 86.5, 97.8, 108.5, 120.4, 129.9, 132.5, 130.7, 125.1, 117.7, 115.7, 107.3, 90.5, 80.0, 64.6, 54.2, 65.0, 77.7, 78.0, 79.8, 85.2, 69.1, 59.1], "largest_force_left_eV_per_A": 0.07}}, "top": {"r²SCAN+rVV10": {"a_b_c_A": [5.304, 5.07, 5.117], "volume_per_cation_site_A3": 34.4, "by_element": {"Gd": {"coordination": 7.0, "bond_A": 2.338, "bader_charge_e": 2.2}, "Hf": {"coordination": 6.0, "bond_A": 2.1, "bader_charge_e": 2.7}, "Zr": {"coordination": 6.2, "bond_A": 2.136, "bader_charge_e": 2.67}, "Ce": {"coordination": 6.4, "bond_A": 2.28, "bader_charge_e": 2.38}, "O": {"coordination": 3.1, "bond_A": 2.134, "bader_charge_e": -1.34}}, "mean_anion_shifts_from_fluorite_A": {"tetragonal_along_a": 0.303, "polar_along_c": 0.636, "antipolar_along_c": 0.63}}, "gap_eV": {"r²SCAN+rVV10": 2.12, "HSE06": 3.65}}}}, "lowest_free_path_found": {"search": "PET-MAD relaxed 2 paths, towards 1 reversed state. The one that was kept, by its r²SCAN+rVV10 top, began as the route across the cation planes, taken by single rows of oxygen. It has 10 high summits in PET-MAD, of which r²SCAN+rVV10 refined 1.", "barrier_meV_per_formula_unit": {"r²SCAN+rVV10": 76.1, "r²SCAN": 70.9, "HSE06": 72.7}, "r²SCAN+rVV10": {"barrier_eV_per_cell": 2.44, "barrier_over_the_lowest_uniform_one": 0.57, "rows_of_oxygen_at_the_top": {"under a fifth of the way": 0, "on their way": 1, "over four fifths of the way": 7}}, "top": {"r²SCAN+rVV10": {"a_b_c_A": [5.291, 5.137, 5.168], "volume_per_cation_site_A3": 35.12, "by_element": {"Gd": {"coordination": 6.8, "bond_A": 2.305, "bader_charge_e": 2.21}, "Hf": {"coordination": 6.4, "bond_A": 2.122, "bader_charge_e": 2.71}, "Zr": {"coordination": 6.3, "bond_A": 2.135, "bader_charge_e": 2.67}, "Ce": {"coordination": 6.5, "bond_A": 2.264, "bader_charge_e": 2.4}, "O": {"coordination": 3.2, "bond_A": 2.146, "bader_charge_e": -1.35}}, "mean_anion_shifts_from_fluorite_A": {"tetragonal_along_a": 0.209, "polar_along_c": 0.984, "antipolar_along_c": 0.984}}, "gap_eV": {"r²SCAN+rVV10": 2.39, "HSE06": 3.99}}}, "changes": {"from": "Hf0.5Zr0.5O2, stress-free", "the barrier to uniform reversal across the cation planes, in meV per formula unit": {"r²SCAN+rVV10": -15.6, "r²SCAN": -24.1, "HSE06": -26.7, "methods_agree_on_the_sign": "yes among these, but the polar phase isn't kept in PBEsol and LDA"}, "the barrier on the lowest free path found, in meV per formula unit": {"methods_agree_on_the_sign": "yes among these, but the polar phase isn't kept in PBEsol and LDA"}, "the polarisation that reverses across the cation planes, in μC/cm²": {"r²SCAN+rVV10": 8.2, "r²SCAN": 6.8, "methods_agree_on_the_sign": "yes among these, but the polar phase isn't kept in PBEsol and LDA"}}, "r²SCAN+rVV10_structure_at_the_top_across_the_cation_planes": {"cell_A": [[10.607, 0.0, 0.0], [0.0, 10.141, 0.0], [0.0, 0.0, 10.235]], "fractional_positions": {"Gd": "0.0105 0.0094 0.9631; 0.5072 0.5063 0.4702; 0.4883 0.7481 0.7144; 0.7372 0.5062 0.2207", "Hf": "0.0150 0.0139 0.4780; 0.9882 0.2464 0.7095; 0.0182 0.5088 0.4612; 0.9892 0.7360 0.2255; 0.2617 0.2317 0.4666; 0.2610 0.7344 0.4822; 0.4786 0.2367 0.7064; 0.5111 0.5136 0.9712; 0.4909 0.7374 0.2241; 0.7485 0.0262 0.7156; 0.7658 0.2366 0.9837; 0.7716 0.2461 0.4679; 0.7450 0.7361 0.9631", "Zr": "0.9820 0.2391 0.2271; 0.0135 0.5215 0.9625; 0.9820 0.7409 0.7108; 0.2314 0.0124 0.2068; 0.2317 0.0120 0.7328; 0.2602 0.2402 0.9705; 0.2344 0.5124 0.7283; 0.2743 0.7539 0.9619; 0.5131 0.0223 0.9808; 0.5119 0.0074 0.4706; 0.7399 0.0077 0.2266; 0.7355 0.5066 0.7104; 0.7641 0.7337 0.4708", "Ce": "0.2386 0.5082 0.2162; 0.4885 0.2473 0.2346", "O": "0.1228 0.1603 0.0955; 0.1226 0.1369 0.3457; 0.1223 0.1451 0.5942; 0.1255 0.1645 0.8402; 0.0397 0.4336 0.2334; 0.1961 0.4206 0.4550; 0.0527 0.4275 0.7340; 0.1859 0.4254 0.9629; 0.1218 0.6585 0.0871; 0.1235 0.6611 0.3477; 0.1188 0.6403 0.5942; 0.1202 0.6642 0.8433; 0.0560 0.9151 0.1910; 0.1754 0.9088 0.4787; 0.0525 0.9252 0.7456; 0.2086 0.9390 0.9689; 0.3734 0.1035 0.0924; 0.3649 0.0847 0.3475; 0.3691 0.0895 0.5981; 0.3802 0.1123 0.8435; 0.2890 0.3079 0.2346; 0.4448 0.2957 0.4728; 0.3063 0.3304 0.6992; 0.4300 0.3366 0.9836; 0.3802 0.6178 0.0871; 0.3705 0.6356 0.3456; 0.3590 0.6029 0.6019; 0.3724 0.5955 0.8483; 0.3265 0.8442 0.1880; 0.4266 0.8364 0.5124; 0.2949 0.8314 0.7512; 0.4655 0.8390 0.9397; 0.6263 0.1451 0.1002; 0.6412 0.1304 0.3601; 0.6237 0.1475 0.6001; 0.6272 0.1228 0.8470; 0.5239 0.4476 0.2341; 0.7003 0.4212 0.4596; 0.5614 0.4105 0.7279; 0.6808 0.4119 0.9966; 0.6168 0.6538 0.0927; 0.6263 0.6624 0.3488; 0.6374 0.6378 0.5973; 0.6290 0.6324 0.8478; 0.5655 0.9133 0.2879; 0.6610 0.8974 0.5878; 0.6924 0.9101 0.0442; 0.8707 0.1080 0.1002; 0.8843 0.0921 0.3508; 0.8776 0.1026 0.5960; 0.8733 0.1367 0.8419; 0.7989 0.3020 0.2481; 0.9552 0.3222 0.4721; 0.8103 0.3283 0.6859; 0.9258 0.3502 0.0006; 0.8788 0.6498 0.0808; 0.8852 0.6080 0.3487; 0.8752 0.6004 0.5889; 0.8735 0.6074 0.8371; 0.8232 0.8385 0.2860; 0.9236 0.8417 0.5326; 0.8166 0.8583 0.8122"}}, "notes_on_the_results": {"doubts": ["The cell that is listed as the polar phase is strongly distorted, and lies 42% of the way to the tetragonal phase. The other energies count from it.", "Of two searches for the stress-free polar phase, before any neutral vacancy was added, the less distorted cell was kept, which lay 42% of the way to another phase or variant. The other, at 43%, was 12 meV per formula unit lower in r²SCAN+rVV10.", "In PBEsol, the polar phase relaxed to a structure nearer to the tetragonal phase. It ended 0.26 Å rms from the pure tetragonal phase, with 0 atoms over 0.7 Å from its sites, and 16% of the way to the polar phase.", "In LDA, the polar phase relaxed to a structure nearer to the cubic phase. It ended 0.21 Å rms from the pure cubic phase, with 0 atoms over 0.7 Å from its sites, and 16% of the way to the monoclinic phase."]}, "run_times": ["tighter r²SCAN+rVV10 relaxations of the phases in our DFT code, 12 runs (94 atoms): 71 to 437 s each on 8 vCPUs (AMD EPYC, Intel Xeon).", "one route's r²SCAN+rVV10 relaxations and elastic bands in our DFT code, with starts and steps from PET-MAD, 3 runs (94 atoms): 1,000 to 4,363 s each on 8 vCPUs (Intel Xeon).", "a search for paths with PET-MAD, and its r²SCAN+rVV10 saddles in our DFT code, 2 runs (94 atoms): 940 to 1,055 s each on 16 vCPUs (AMD EPYC, AMD EPYC 9755).", "r²SCAN+rVV10 single points in our DFT code, with a search for lower electronic states and Bader charges (94 atoms): 1,558 s on 16 vCPUs (AMD EPYC).", "the phases, bands and saddle relaxed again in r²SCAN, in our DFT code, with steps from PET-MAD (94 atoms): 1,494 s on 8 vCPUs (AMD EPYC).", "tighter r²SCAN relaxations of the phases in our DFT code (94 atoms): 170 s on 8 vCPUs (AMD EPYC).", "r²SCAN single points in our DFT code, with a search for lower electronic states (94 atoms): 307 s on 16 vCPUs (AMD EPYC).", "the phases, bands and saddle relaxed again in PBEsol, in our DFT code, with steps from PET-MAD (94 atoms): 634 s on 8 vCPUs (Intel Xeon).", "tighter PBEsol relaxations of the phases in our DFT code (94 atoms): 106 s on 8 vCPUs (AMD EPYC).", "PBEsol single points in our DFT code, with a search for lower electronic states (94 atoms): 76 s on 16 vCPUs (AMD EPYC).", "the phases, bands and saddle relaxed again in LDA, in our DFT code, with steps from PET-MAD (94 atoms): 545 s on 8 vCPUs (AMD EPYC).", "tighter LDA relaxations of the phases in our DFT code (94 atoms): 220 s on 8 vCPUs (Intel Xeon).", "LDA single points in our DFT code, with a search for lower electronic states (94 atoms): 64 s on 16 vCPUs (Intel Xeon).", "HSE06 single points in our DFT code, with a search for lower electronic states (94 atoms): 4,706 s on 16 vCPUs (AMD EPYC).", "r²SCAN+rVV10 single points in our DFT code, with a search for lower electronic states and Berry phases (94 atoms): 911 s on 16 vCPUs (AMD EPYC).", "r²SCAN single points in our DFT code, with a search for lower electronic states and Berry phases (94 atoms): 1,533 s on 16 vCPUs (AMD EPYC 9755).", "r²SCAN+rVV10 single points in our DFT code, with a search for lower electronic states, 2 runs (94 atoms): 202 to 207 s each on 16 vCPUs (Intel Xeon)."]}